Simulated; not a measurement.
{"formula": "Hf2Ti3Sn", "space_group": "Fmmm", "property": "Mössbauer parameters", "of": {"nucleus": "119Sn"}, "method": {"name": "r²SCAN", "program": "dft", "known_error": "In our tests its isomer shifts missed 27 measured ones by 0.12 mm/s on average, and its splittings were typically a quarter off, and too large for tin(II)."}, "notes": ["The parameters are for atoms at rest. Velocities are for the γ ray of 23.87 keV. The splitting has the sign of eQVzz, for the excited level's tabulated quadrupole moment Q of −132 mb (Stone, IAEA, INDC(NDS)-0833, 2021).", "The hyperfine field rests on the calculated magnetic order, leaves out its orbital and dipolar parts, and isn't given as a value. At Sb in Pd₂MnSb it was 15% too large (Phys. Rev. C 13, OSTI 7362589).", "The isomer shift is against CaSnO₃ or SnO₂, from the density at the nucleus by a straight line that is fitted to the measured shifts of 27 sites. How well it ranks similar crystals hasn't been tested.", "Spin–orbit coupling is left out, which can move the gradients at and beside Hf and Sn. In our tests it moved some heavy elements' by next to nothing, and Bi's in Bi₂Se₃ by over half.", "The gradients are those of the magnetic state, whose order, uneven filling of the orbitals or slight distortion can give a site a gradient or an asymmetry that the structure's symmetry forbids."], "caution": "The crystal's structure or ground state is in some doubt; see the notes after the results.", "values": {"sites": {"Sn": {"isomer_shift_mm_per_s": 1.6, "quadrupole_splitting_mm_per_s": -0.84, "Vzz_1e21_V_per_m2": 10.1, "asymmetry": 0.13, "Vzz_axis": "along a (towards a neighbouring Ti)", "contact_hyperfine_field_T": null}}}, "structure": {"cell": {"a": 5.976, "b": 9.617, "c": 16.419}, "sites": [["Hf", "8f", 0.25, 0.25, 0.25], ["Hf", "8g", 0.244, 0, 0], ["Ti", "8i", 0, 0, 0.1604], ["Ti", "16m", 0, 0.2509, 0.0813], ["Sn", "8i", 0, 0, 0.3315]], "relaxed_in": "r²SCAN", "starting_structure": "a calculated one from the Alexandria database"}, "ground_state": {"method": "r²SCAN", "program": "dft", "energy_above_hull_meV_per_atom": 62, "magnetic_order": "antiferromagnetic", "kind_of_order_is_decided_in_this_method": false}, "notes_on_the_results": {"notes": ["At Sn the calculation gives a contact hyperfine field of size 0.5 T.", "By Löwdin's projections, Sn's valence shell holds 1.33 s and 3.28 p electrons, of which the p orbital along the axis of Vzz holds 1.04 electrons, and the two across it 1.12 each on average. These counts move charge from anions to cations, so they compare only between sites with like neighbours, and to about 0.03 electron. In our tests an imbalance of under 0.2 electron followed the gradient poorly. In a few test crystals an s electron was worth about +3.6 mm/s of shift, and a p electron −0.4.", "The remaining notes are on the crystal's structure and ground state.", "The magnetic order is undecided, since the lowest states are too close to rank with confidence. Only some starts reach its moments, and DFT often gives such a metal moments that the real one lacks, so this one's may not be real."]}, "run_times": {"this_property": ["r²SCAN single point with electric field gradients, 2 runs (12 atoms, spin-polarised): 4.3 min (384 k-points) and 6.4 min (864 k-points) on 16 vCPUs (Intel Xeon).", "r²SCAN single point (12 atoms, 384 k-points, spin-polarised): 3.1 min on 16 vCPUs (Intel Xeon).", "Together these used 3.7 vCPU-hours."]}}